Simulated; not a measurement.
{"formula": "Ca2MnGeO6", "space_group": "P2_1/c", "property": "orbital make-up of the electronic states", "method": {"name": "r²SCAN+U (U = 1.7 eV on Mn), with Löwdin's projections of the states", "program": "our DFT code", "known_error": "In our tests on eleven compounds of Cr to Ni, VASP's U, which acts on other orbitals than our DFT code's, gave the d states 1 to 9 points more of the valence edge, in one made the lowest empty state another band's, and moved the d states' centre up by up to 0.4 eV and the anion's p down by up to 0.6 in the five where those were compared, while another choice of orbitals often changes a share by 10 to 60% of itself."}, "notes": ["Our DFT code projects the states on free atoms' orbitals, made orthogonal by Löwdin's method, and our own script averages over energy, so counts and shares are approximate.", "A shell's centre is the mean energy of the middle 80% of its filled states, over all its element's atoms, and its marks are the means around their 10% and 90% points. Its count includes its share of the bonds, so a formally empty shell has one too.", "What a shell has below the lowest energy that is counted, as in the 2s bands of N, O and F, is left out, so its count can be short.", "Energies are from the valence-band top, and states are counted down to −12 eV, or −17 for Ge 4s. A shell may have gaps between its marks, so its centre is a mean and needn't be a level. Weight in a distant band can pull a mark far out, and the centre too.", "The U lowers the filled states of the shell that it acts on and raises the empty ones, so these figures depend on its size.", "The shares of the highest filled and the lowest empty state are means over any states that are degenerate with them. Those within 0.3 eV can differ, since a flatter band nearby can outweigh that state.", "The rest of the states lies in shells that aren't named, such as most elements' outer s, or in no orbital, as between the atoms. Most metals' empty p shells aren't projected on, so their neighbours' counts and shares take in part of that weight.", "The empty d shell of Ca is projected on for the shares, and not for the counts.", "The d shell of Ca is wide enough to take in part of the neighbours' states, so its weight in the filled states can be too high.", "The remaining notes are on the crystal's structure and ground state.", "In our tests on oxides, the gap in r²SCAN with a U missed measured ones by 0.5 eV on average, and was about as often too wide as too narrow.", "r²SCAN+U can choose the wrong magnetic order, or give one to a crystal that really has none."], "values": {"filled_shells": {"Mn 3d": {"electrons_per_atom": 4.8, "centre_eV": -3.77, "lower_mark_eV": -5.4, "upper_mark_eV": -1.0}, "Ge 4s": {"electrons_per_atom": 0.5, "centre_eV": -7.71, "lower_mark_eV": -8.0, "upper_mark_eV": -5.8}, "Ge 4p": {"electrons_per_atom": 0.9, "centre_eV": -4.74, "lower_mark_eV": -5.6, "upper_mark_eV": -2.3}, "O 2p": {"electrons_per_atom": 5.1, "centre_eV": -2.14, "lower_mark_eV": -5.3, "upper_mark_eV": -0.3}}, "shares_within_0.3_eV_of_the_valence_band_top_percent": {"O 2p": 90, "Mn 3d": 5, "Ca 3d": 3, "the rest": 1}, "shares_within_0.3_eV_of_the_conduction_band_bottom_percent": {"Mn 3d": 47, "O 2p": 35, "Ge 4s": 6, "Ca 3d": 1, "Ge 4p": 1, "the rest": 10}, "shares_of_the_highest_filled_state_percent": {"O 2p": 87, "Mn 3d": 10, "Ca 3d": 2, "the rest": 1}, "shares_of_the_lowest_empty_state_percent": {"Mn 3d": 46, "O 2p": 35, "Ge 4s": 8, "Ca 3d": 1, "the rest": 10}, "other_spins_edge_below_the_valence_band_top_eV": 0.03, "other_spins_edge_above_the_conduction_band_bottom_eV": 1.19, "top_and_bottom_have_opposite_spins": false}, "structure": {"cell": {"a": 5.261, "b": 5.289, "c": 9.114, "beta": 125.23}, "sites": [["Ca", "4e", 0.2428, 0.0369, 0.75], ["Mn", "2a", 0, 0, 0], ["Ge", "2d", 0.5, 0, 0.5], ["O", "4e", 0.1775, 0.2125, 0.4638], ["O", "4e", 0.2518, 0.7146, 0.4635], ["O", "4e", 0.3209, 0.0124, 0.251]], "relaxed_in": "r²SCAN+U (U = 1.7 eV on Mn)", "starting_structure": "a calculated one from the Alexandria database"}, "ground_state": {"method": "r²SCAN+U", "program": "our DFT code", "energy_above_hull_meV_per_atom": 50, "magnetic_order": "ferromagnetic"}, "run_times": {"this_property": ["Our DFT code, r²SCAN+U single point with density of states, 2 runs (20 atoms, 100 k-points, 968-point k-mesh for the density of states, spin-polarised): 76 to 77 s each on 16 vCPUs (AMD EPYC).", "Of these, the runs added for the analysis of the shells (methods run: r²SCAN+U) used 20 vCPU-minutes.", "Of these, the runs added for the analysis of the band edges (methods run: r²SCAN+U) used 21 vCPU-minutes.", "A calculation may also rest on runs that weren't added for it."]}}